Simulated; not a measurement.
{"film": "amorphous Zn₂SiO₄", "gas": "H₂O", "bond": "Si–O", "reaction": "Si–O + H₂O → Si–OH + H–O", "method": "Plane-wave PAW DFT in VASP 6.6.1, at Γ, in fixed periodic cells with one molecule and no spin. The learned potential PET-MAD, with D3(BJ), proposed paths from each bond's roomiest sides, chose the bonds that DFT repeats, and chose the optimiser's steps. r²SCAN+rVV10 converged every minimum and saddle on its own forces at 400 eV, and relaxed down both sides of each saddle. Vibrations, and the energies that an outcome or a doubt quotes, are also at those settings. The other energies are single points at those structures, at 600 eV and with harder PAW datasets for most non-metals, in r²SCAN+rVV10, r²SCAN, rev-vdW-DF2 and PBE0-D3(BJ), of which the last three may prefer other structures. The top and the products were also tried as a triplet and with opposed spins, in r²SCAN+rVV10.", "cells": "The film is modelled by 5 periodic cells, with no surface, which were chosen from 8 for a low energy and a wide gap. They were quenched from the melt, with springs to keep hot anions from pairing: 5 by the learned potential NEP89, under 1 GPa, at a median of about 8 K/ps. The learned potential PET-MAD-S 1.6 then annealed each briefly and kept whichever of 320 or more local disturbances lowered it, and r²SCAN+rVV10 relaxed it to zero stress. This record uses 3 of them, with their atoms relaxed again in VASP.", "atoms_in_a_cell": {"O": 64, "Si": 16, "Zn": 32}, "check_against_measurements": "These reactions missed our check against the literature, which is thin, and covers only H₂O and H₂ at Si–O, Ge–O, Si–Si and Si–N. With zero-point energies, r²SCAN+rVV10's lowest energies of reaction were 0.5 to 1.6 eV under four measured enthalpies, in silica, a sodium silicate and amorphous silicon, with one sign right. That mean error of 1.1 eV, or 530% of their size, misses both our first mark of 35% and the looser 0.3 eV that replaced it. Looking afterwards, we found each measured value between our lowest and typical ones, so these quickly made cells' most strained bonds are probably weaker than those that such measurements see. Only two of three measured orders were right, as H₂ came out harder to free from silicon than from its nitride. Two barriers met their mark of 25% on average, which says little: H₂'s release from silicon was 36% too high, and SiO₂'s typical barrier for H₂O matched a value that a model only extrapolates from the growth of cracks.", "known_errors": "In 14 such reactions of small molecules, all four functionals put the top too low against CCSD(T), by 0.16 to 0.23 eV on average (12 to 18%). So their agreement doesn't bound the error, and a rate may be 10³ to 10⁴ times too high at 25 °C, though tunnelling would raise the true one. Their energies of reaction were 0.03 to 0.05 eV off (4 to 8%). At 26 bonds in films, none of them a sulphide or selenide, our second DFT code agreed in r²SCAN+rVV10 to about 0.01 eV (1 to 2%). So did a 2×2×2 mesh, but for In₂O₃ and silicon's Si–Si, where it was 0.05 to 0.08 eV higher (3 to 13%). The search can miss the molecule's lowest pose near a bond, which leaves a barrier too low. The rest is by the learned potential. In a cell twice as wide, tops moved by 0.05 eV on average (3%) and products by 0.08 eV (13%), mostly down. The choice of random bonds leaves a typical value unsure by about 0.2 eV (11% of a top, and 27% of an energy of reaction), and a lowest value depends on these cells' few most strained bonds. The search is less sure in a film with a metal. In three of six such cases, twice the effort found a top or products 0.3 to 0.4 eV lower (about half the lowest values' mean size). It moved medians by up to 0.4 eV (45% of their mean size) for H₂O, and by up to 1.9 eV (160%) for HBr in Al₂O₃, so a large molecule's typical values in a dense film mean little.", "definitions": "The molecule H–Y splits across one of the film's bonds M–X, to give M–Y and X–H. Here M is Si, X is O, and Y is the molecule's O. In a silicate X may have no second Si, so that the reaction there cuts no bridge between two Si. Energies over the free gas include the strain of making room in a cell of fixed volume, which a surface would spare, and which can outweigh the bonds' own energies in a dense film or for a large molecule. The molecule reacts alone, inside the film. A second molecule, a surface, a charge or a radical can lower the barrier greatly. Other reactions, as where H goes to an atom that isn't bonded to M, weren't searched, and may be easier or end lower. These products too may lie lower once they have moved further apart. The top is the path's highest saddle, and the barrier counts from the lowest minimum found before it, which is usually the intact molecule near the bond or bound to M. Its way through the film to that minimum isn't included, and may be the slower step. The potential also proposed other forms of the molecule and of the products near the path's two ends, and the ways between those and the path weren't followed. The energy of reaction is that of the products' lowest form found. Where the film relaxed lower once the gas was taken away, energies count from that. Rates are for one bond, by harmonic transition-state theory, with no tunnelling or back reaction. Only the molecule, M, X and X's own H vibrate, none more softly than 60 cm⁻¹. A prefactor goes with the barrier as given, and so holds the zero-point term. The rate at 1 bar is the rate once there times the chance that a molecule is there, in equilibrium with an ideal gas, and free energies have each gas at 1 bar. The film needn't last at these temperatures.", "search": "The cells have 192 such bonds. The potential searched 24 at random, and 24 more whose tops or products were their cell's lowest in a quicker look at the rest. At the random ones it found a saddle at 20, products that didn't last at 2, the molecule splitting at another bond first at 1 and the molecule falling apart once it was put there at 1. Those counts aren't DFT's.", "summary_eV": {"the lowest top over the free gas": {"r²SCAN+rVV10": -0.32, "r²SCAN": -0.04, "rev-vdW-DF2": -0.02, "PBE0-D3(BJ)": -0.22, "note": "Of the 6 bonds studied, the molecule splits at another bond first at 1."}, "the barrier at the bond with the lowest top": {"r²SCAN+rVV10": 0.78, "r²SCAN": 0.79, "rev-vdW-DF2": 0.73, "PBE0-D3(BJ)": 0.83, "note": "Of the 6 bonds studied, the molecule splits at another bond first at 1."}, "the lowest energy of reaction": {"r²SCAN+rVV10": -1.89, "r²SCAN": -1.64, "rev-vdW-DF2": -1.68, "PBE0-D3(BJ)": -1.76, "note": "A rearrangement of the film's own is taken out of it."}, "a typical top over the free gas": {"r²SCAN+rVV10": 1.19, "r²SCAN": 1.47, "rev-vdW-DF2": 1.36, "PBE0-D3(BJ)": 1.32, "note": "It's over 3 bonds. M and X stay bonded at 1 of them. A doubt at one of them: With the gas taken from the path's start, the film relaxes to a form 0.16 eV over its first, so energies over the bare film may be too high by as much, and the barrier off by as much."}, "a typical barrier": {"r²SCAN+rVV10": 1.43, "r²SCAN": 1.43, "rev-vdW-DF2": 1.3, "PBE0-D3(BJ)": 1.42, "note": "It's over 3 bonds. M and X stay bonded at 1 of them. A doubt at one of them: With the gas taken from the path's start, the film relaxes to a form 0.16 eV over its first, so energies over the bare film may be too high by as much, and the barrier off by as much."}, "a typical energy of reaction": {"r²SCAN+rVV10": 0.38, "r²SCAN": 0.64, "rev-vdW-DF2": 0.64, "PBE0-D3(BJ)": 0.44, "note": "It's over 3 bonds. M and X stay bonded at 1 of them. A doubt at one of them: With the gas taken from the path's start, the film relaxes to a form 0.16 eV over its first, so energies over the bare film may be too high by as much, and the barrier off by as much."}}, "methods_agree_on": {"the sign of the lowest energy of reaction": true, "the sign of a typical energy of reaction": true, "the order of the bonds' tops": false, "the order of their energies of reaction": true}, "bonds": [{"cell": 1, "atoms_M_and_X": [67, 15], "chosen_for": "being typical", "outcome": "The path has 2 saddles. The molecule rests on another atom than M, and the barrier includes its move from there, where it may split more easily. With the rest of the film held, the reacting atoms have no unstable vibration at the top, so their softest stands in for it, and any rate is rougher.", "over_the_free_gas_and_the_bare_film_eV": {"before the top": {"r²SCAN+rVV10": -0.17, "r²SCAN": 0.12, "rev-vdW-DF2": 0.1, "PBE0-D3(BJ)": -0.03}, "top": {"r²SCAN+rVV10": 1.41, "r²SCAN": 1.68, "rev-vdW-DF2": 1.61, "PBE0-D3(BJ)": 1.47}, "products": {"r²SCAN+rVV10": 0.56, "r²SCAN": 0.82, "rev-vdW-DF2": 0.74, "PBE0-D3(BJ)": 0.56}}, "barrier_eV": {"r²SCAN+rVV10": 1.58, "r²SCAN": 1.57, "rev-vdW-DF2": 1.52, "PBE0-D3(BJ)": 1.5}, "r²SCAN+rVV10": {"zero-point_energies_to_add_eV": {"before the top": 0.13, "top": 0.11, "products": 0.08}, "each_step's_start,_saddle_and_end_over_the_path's_start,_at_the_search's_settings,_eV": [[0.0, 1.6, 1.5], [1.5, 1.58, 0.71]], "bare_film": {"M's_neighbours_Å": "O 1.59, O 1.62, O 1.64, O 1.66", "X's_neighbours_Å": "Si 1.66, Si 1.67, Zn 2.18", "angles_at_X_from_M_degrees": [120, 121], "distances_Å": {"M–X": 1.66}, "Bader_charges": {"M": 3.23, "X": -1.62}, "gap_at_Γ_eV": {"r²SCAN+rVV10": 2.72, "PBE0-D3(BJ)": 4.84}}, "before the top": {"distances_Å": {"M–X": 1.65, "M–Y": 3.73, "Y–H": 0.98, "X–H": 2.82}, "Bader_charges": {"M": 3.22, "X": -1.64, "Y": -1.32, "H": 0.66}, "Y's_neighbours_Å": "H 0.98, H 0.98, Zn 2.23", "other_bonds_changed": {"made": {"O–Zn": 5}, "parted": {"O–Zn": 6}}, "gap_at_Γ_eV": {"r²SCAN+rVV10": 2.73, "PBE0-D3(BJ)": 4.81}}, "top": {"distances_Å": {"M–X": 2.48, "M–Y": 1.67, "Y–H": 0.98, "X–H": 2.04}, "Bader_charges": {"M": 3.22, "X": -1.51, "Y": -1.47, "H": 0.65}, "other_bonds_changed": {"made": {"O–Zn": 6, "O–H": 1}, "parted": {"O–Zn": 6, "O(Y)–H": 1}}, "gap_at_Γ_eV": {"r²SCAN+rVV10": 2.74, "PBE0-D3(BJ)": 4.85}}, "products": {"distances_Å": {"M–X": 2.99, "M–Y": 1.62, "Y–H": 2.35, "X–H": 1.11}, "Bader_charges": {"M": 3.23, "X": -1.46, "Y": -1.49, "H": 0.66}, "Y's_neighbours_Å": "H 0.98, Si 1.62", "other_bonds_changed": {"made": {"O–Zn": 6, "O–Si": 1}, "parted": {"O–Zn": 5}}, "gap_at_Γ_eV": {"r²SCAN+rVV10": 2.73, "PBE0-D3(BJ)": 4.84}}, "atoms_about_M_at_the_top_Å": "Si(M) 0.00 0.00 0.00; O -1.12 -1.15 0.31; O -0.78 1.01 -1.04; O 1.24 -0.77 -0.80; O(Y) 0.64 0.20 1.53; H(H) 0.57 1.12 1.87; O(X) 0.99 2.26 0.23; H 2.31 0.26 1.33; Zn 0.16 -2.02 -1.92; O -2.15 0.98 2.23; O 3.09 0.66 0.85; Si 2.55 2.25 0.50; O 0.34 -2.49 2.50; Si -1.13 1.13 3.50; Zn -0.04 3.83 0.56; O 0.14 2.17 3.20; O -0.66 -0.38 3.93; O -1.07 3.75 -1.11; O 3.45 2.67 -0.75; O 2.85 3.06 1.87; Zn 2.12 2.53 3.59; O 1.34 5.03 -0.31", "rates": {"25 °C": {"log10_prefactor_per_s": 12.9, "log10_rate_once_there_per_s": -13.9, "log10_rate_at_1_bar_per_s": -21.0, "its_range_over_the_methods": [-25.5, -21.0], "free_energy_of_reaction_eV": 1.1}, "400 °C": {"log10_prefactor_per_s": 12.7, "log10_rate_once_there_per_s": 0.8, "log10_rate_at_1_bar_per_s": -7.1, "its_range_over_the_methods": [-9.1, -7.1], "free_energy_of_reaction_eV": 1.78}, "900 °C": {"log10_prefactor_per_s": 12.6, "log10_rate_once_there_per_s": 5.8, "log10_rate_at_1_bar_per_s": -2.2, "its_range_over_the_methods": [-3.4, -2.2], "free_energy_of_reaction_eV": 2.66}}}, "doubts": ["Some of these results are doubtful; see the notes after them."], "notes_on_the_results": {"doubts": ["With the gas taken from the path's start, the film relaxes to a form 0.16 eV over its first, so energies over the bare film may be too high by as much, and the barrier off by as much."]}}, {"cell": 1, "atoms_M_and_X": [70, 38], "chosen_for": "a low top", "outcome": "The path has 2 saddles. The molecule rests on another atom than M, and the barrier includes its move from there, where it may split more easily.", "over_the_free_gas_and_the_bare_film_eV": {"before the top": {"r²SCAN+rVV10": -1.09, "r²SCAN": -0.84, "rev-vdW-DF2": -0.74, "PBE0-D3(BJ)": -1.05}, "top": {"r²SCAN+rVV10": -0.32, "r²SCAN": -0.04, "rev-vdW-DF2": -0.02, "PBE0-D3(BJ)": -0.22}, "products": {"r²SCAN+rVV10": -0.81, "r²SCAN": -0.53, "rev-vdW-DF2": -0.46, "PBE0-D3(BJ)": -0.62}}, "barrier_eV": {"r²SCAN+rVV10": 0.78, "r²SCAN": 0.79, "rev-vdW-DF2": 0.73, "PBE0-D3(BJ)": 0.83}, "r²SCAN+rVV10": {"zero-point_energies_to_add_eV": {"before the top": 0.12, "top": 0.09, "products": 0.12}, "top's_imaginary_wavenumber_with_the_rest_of_the_film_held_per_cm": 77, "each_step's_start,_saddle_and_end_over_the_path's_start,_at_the_search's_settings,_eV": [[0.0, 0.78, 0.41], [0.41, 0.46, 0.3]], "bare_film": {"M's_neighbours_Å": "O 1.60, O 1.63, O 1.64, O 1.65", "X's_neighbours_Å": "Si 1.60, Zn 1.93", "angles_at_X_from_M_degrees": [109], "distances_Å": {"M–X": 1.6}, "Bader_charges": {"M": 3.22, "X": -1.5}, "gap_at_Γ_eV": {"r²SCAN+rVV10": 2.72, "PBE0-D3(BJ)": 4.84}}, "before the top": {"distances_Å": {"M–X": 1.6, "M–Y": 3.4, "Y–H": 1.03, "X–H": 1.43}, "Bader_charges": {"M": 3.23, "X": -1.5, "Y": -1.32, "H": 0.67}, "Y's_neighbours_Å": "H 0.99, H 1.03, Zn 1.98", "other_bonds_changed": {"made": {"Zn–O(Y)": 1}}, "gap_at_Γ_eV": {"r²SCAN+rVV10": 2.78, "PBE0-D3(BJ)": 4.91}}, "top": {"distances_Å": {"M–X": 1.68, "M–Y": 2.77, "Y–H": 1.85, "X–H": 0.98}, "Bader_charges": {"M": 3.22, "X": -1.46, "Y": -1.29, "H": 0.68}, "other_bonds_changed": {"made": {"Zn–O(Y)": 1}}, "gap_at_Γ_eV": {"r²SCAN+rVV10": 2.79, "PBE0-D3(BJ)": 4.9}}, "products": {"distances_Å": {"M–X": 2.91, "M–Y": 1.66, "Y–H": 2.22, "X–H": 0.98}, "Bader_charges": {"M": 3.23, "X": -1.29, "Y": -1.46, "H": 0.64}, "Y's_neighbours_Å": "H 0.97, Si 1.66", "other_bonds_changed": {"made": {"O(X)–Zn": 1}}, "gap_at_Γ_eV": {"r²SCAN+rVV10": 2.77, "PBE0-D3(BJ)": 4.89}}, "atoms_about_M_at_the_top_Å": "Si(M) 0.00 0.00 0.00; O -1.43 0.74 -0.10; O 0.88 0.60 1.22; O 0.98 0.30 -1.27; O(X) -0.19 -1.62 -0.41; H(H) -0.77 -2.09 0.22; O(Y) -0.60 -1.78 2.04; Si 0.70 0.74 -2.82; Zn 1.45 -2.75 -0.62; H -0.72 -1.27 2.85; Zn -3.39 -1.27 0.11; O -3.21 -0.34 1.93; O -2.32 -3.00 0.11; Zn -2.08 -2.59 -2.25; Zn -1.74 -3.30 2.17; O 0.88 -4.49 -0.09; O 1.17 -4.01 2.55; O -2.09 -1.07 4.32", "rates": {"25 °C": {"log10_prefactor_per_s": 13.4, "log10_rate_once_there_per_s": 0.2, "log10_rate_at_1_bar_per_s": 0.2, "its_range_over_the_methods": [-0.7, 1.1], "free_energy_of_reaction_eV": -0.24}, "400 °C": {"log10_prefactor_per_s": 13.4, "log10_rate_once_there_per_s": 7.6, "log10_rate_at_1_bar_per_s": 6.4, "its_range_over_the_methods": [4.2, 6.4], "free_energy_of_reaction_eV": 0.39}, "900 °C": {"log10_prefactor_per_s": 13.5, "log10_rate_once_there_per_s": 10.1, "log10_rate_at_1_bar_per_s": 5.8, "its_range_over_the_methods": [4.5, 5.8], "free_energy_of_reaction_eV": 1.18}}}}, {"cell": 1, "atoms_M_and_X": [74, 33], "chosen_for": "a low top", "outcome": "The path has one saddle. The barrier counts from another minimum of the molecule's, which lies 0.29 eV under the path's start. That minimum was found close by in another search, which may not be among these runs. The molecule rests on another atom than M, and the barrier includes its move from there, where it may split more easily. With the rest of the film held, the reacting atoms have no unstable vibration at the top, so their softest stands in for it, and any rate is rougher. The products' lowest form is 0.08 eV under the path's own end. M and X stay bonded in the products.", "over_the_free_gas_and_the_bare_film_eV": {"before the top": {"r²SCAN+rVV10": -1.09, "r²SCAN": -0.84, "rev-vdW-DF2": -0.74, "PBE0-D3(BJ)": -1.05}, "top": {"r²SCAN+rVV10": -0.24, "r²SCAN": 0.01, "rev-vdW-DF2": 0.09, "PBE0-D3(BJ)": -0.21}, "products": {"r²SCAN+rVV10": -0.49, "r²SCAN": -0.24, "rev-vdW-DF2": -0.2, "PBE0-D3(BJ)": -0.44}}, "barrier_eV": {"r²SCAN+rVV10": 0.85, "r²SCAN": 0.84, "rev-vdW-DF2": 0.83, "PBE0-D3(BJ)": 0.84}, "r²SCAN+rVV10": {"zero-point_energies_to_add_eV": {"before the top": 0.12, "top": 0.09, "products": 0.12}, "bare_film": {"M's_neighbours_Å": "O 1.62, O 1.63, O 1.63, O 1.64", "X's_neighbours_Å": "Si 1.62, Zn 1.93, Zn 2.08", "angles_at_X_from_M_degrees": [95, 142], "distances_Å": {"M–X": 1.62}, "Bader_charges": {"M": 3.22, "X": -1.48}, "gap_at_Γ_eV": {"r²SCAN+rVV10": 2.72, "PBE0-D3(BJ)": 4.84}}, "before the top": {"distances_Å": {"M–X": 1.62, "M–Y": 3.11, "Y–H": 1.03, "X–H": 3.3}, "Bader_charges": {"M": 3.22, "X": -1.5, "Y": -1.32, "H": 0.67}, "Y's_neighbours_Å": "H 0.99, H 1.03, Zn 1.98", "other_bonds_changed": {"made": {"Zn–O(Y)": 1}}, "gap_at_Γ_eV": {"r²SCAN+rVV10": 2.78, "PBE0-D3(BJ)": 4.91}}, "top": {"distances_Å": {"M–X": 1.69, "M–Y": 2.24, "Y–H": 1.59, "X–H": 1.01}, "Bader_charges": {"M": 3.21, "X": -1.46, "Y": -1.33, "H": 0.66}, "other_bonds_changed": {"made": {"O–Zn": 3, "Zn–O(Y)": 1}, "parted": {"O(X)–Zn": 1, "O–Zn": 2}}, "gap_at_Γ_eV": {"r²SCAN+rVV10": 2.85, "PBE0-D3(BJ)": 4.96}}, "products": {"distances_Å": {"M–X": 1.72, "M–Y": 1.82, "Y–H": 2.33, "X–H": 0.97}, "Bader_charges": {"M": 3.22, "X": -1.42, "Y": -1.42, "H": 0.64}, "Y's_neighbours_Å": "H 1.01, Si 1.82, Zn 1.87", "other_bonds_changed": {"made": {"O–Zn": 6, "Zn–O(Y)": 1}, "parted": {"O–Zn": 4, "O(X)–Zn": 1}}, "gap_at_Γ_eV": {"r²SCAN+rVV10": 2.86, "PBE0-D3(BJ)": 4.98}}, "atoms_about_M_at_the_top_Å": "Si(M) 0.00 0.00 0.00; O -0.55 -1.49 0.40; O 0.18 0.78 -1.43; O(X) 1.35 0.41 0.93; O -1.37 0.81 0.60; H(H) 2.01 -0.10 0.35; O(Y) 1.73 -1.23 -0.73; H 1.69 -2.05 -0.17; Zn -1.79 1.50 -1.59; Zn 0.49 -1.98 2.08; O 0.61 -0.59 3.34; Zn 2.30 1.23 2.43; O 1.78 -3.12 0.98; Zn 2.47 -1.68 -2.35; O 1.42 2.98 2.34; O 4.15 1.32 1.45", "rates": {"25 °C": {"log10_prefactor_per_s": 13.1, "log10_rate_once_there_per_s": -1.3, "log10_rate_at_1_bar_per_s": -1.3, "its_range_over_the_methods": [-1.3, -1.0], "free_energy_of_reaction_eV": 0.07}, "400 °C": {"log10_prefactor_per_s": 13.1, "log10_rate_once_there_per_s": 6.7, "log10_rate_at_1_bar_per_s": 5.6, "its_range_over_the_methods": [3.1, 5.6], "free_energy_of_reaction_eV": 0.7}, "900 °C": {"log10_prefactor_per_s": 13.1, "log10_rate_once_there_per_s": 9.4, "log10_rate_at_1_bar_per_s": 5.1, "its_range_over_the_methods": [3.7, 5.1], "free_energy_of_reaction_eV": 1.51}}}, "doubts": ["Some of these results are doubtful; see the notes after them."], "notes_on_the_results": {"doubts": ["With the gas taken from the path's start, the film relaxes to a form 0.38 eV over its first, so energies over the bare film may be too high by as much, and the barrier off by as much."]}}, {"cell": 2, "atoms_M_and_X": [66, 26], "chosen_for": "being typical", "outcome": "The path has 2 saddles. The molecule rests on another atom than M, and the barrier includes its move from there, where it may split more easily. With the rest of the film held, the reacting atoms have no unstable vibration at the top, so their softest stands in for it, and any rate is rougher. M and X stay bonded in the products.", "over_the_free_gas_and_the_bare_film_eV": {"before the top": {"r²SCAN+rVV10": 0.11, "r²SCAN": 0.38, "rev-vdW-DF2": 0.45, "PBE0-D3(BJ)": 0.24}, "top": {"r²SCAN+rVV10": 0.66, "r²SCAN": 0.92, "rev-vdW-DF2": 0.95, "PBE0-D3(BJ)": 0.77}, "products": {"r²SCAN+rVV10": 0.28, "r²SCAN": 0.54, "rev-vdW-DF2": 0.58, "PBE0-D3(BJ)": 0.34}}, "barrier_eV": {"r²SCAN+rVV10": 0.55, "r²SCAN": 0.55, "rev-vdW-DF2": 0.49, "PBE0-D3(BJ)": 0.53}, "r²SCAN+rVV10": {"zero-point_energies_to_add_eV": {"before the top": 0.14, "top": 0.04, "products": 0.09}, "each_step's_start,_saddle_and_end_over_the_path's_start,_at_the_search's_settings,_eV": [[0.0, 0.55, 0.04], [0.04, 0.22, 0.13]], "bare_film": {"M's_neighbours_Å": "O 1.62, O 1.62, O 1.64, O 1.64", "X's_neighbours_Å": "Si 1.62, Zn 1.98, Zn 2.03", "angles_at_X_from_M_degrees": [120, 141], "distances_Å": {"M–X": 1.62}, "Bader_charges": {"M": 3.23, "X": -1.49}, "gap_at_Γ_eV": {"r²SCAN+rVV10": 2.75, "PBE0-D3(BJ)": 4.85}}, "before the top": {"distances_Å": {"M–X": 1.63, "M–Y": 2.93, "Y–H": 0.98, "X–H": 2.31}, "Bader_charges": {"M": 3.23, "X": -1.5, "Y": -1.28, "H": 0.64}, "Y's_neighbours_Å": "H 0.98, H 0.98, Zn 2.03", "other_bonds_changed": {"made": {"Zn–O(Y)": 1}}, "gap_at_Γ_eV": {"r²SCAN+rVV10": 2.83, "PBE0-D3(BJ)": 4.94}}, "top": {"distances_Å": {"M–X": 1.66, "M–Y": 2.86, "Y–H": 1.39, "X–H": 1.1}, "Bader_charges": {"M": 3.24, "X": -1.47, "Y": -1.25, "H": 0.64}, "other_bonds_changed": {"made": {"O–Zn": 1, "Zn–O(Y)": 1}, "parted": {"O(X)–Zn": 1}}, "gap_at_Γ_eV": {"r²SCAN+rVV10": 2.86, "PBE0-D3(BJ)": 4.97}}, "products": {"distances_Å": {"M–X": 1.68, "M–Y": 1.9, "Y–H": 3.11, "X–H": 1.02}, "Bader_charges": {"M": 3.26, "X": -1.49, "Y": -1.36, "H": 0.68}, "Y's_neighbours_Å": "H 0.98, Si 1.90, Zn 1.98", "other_bonds_changed": {"made": {"O–Zn": 1, "Zn–O(Y)": 1}, "parted": {"O–Zn": 1, "O(X)–Zn": 1}}, "gap_at_Γ_eV": {"r²SCAN+rVV10": 2.7, "PBE0-D3(BJ)": 4.8}}, "atoms_about_M_at_the_top_Å": "Si(M) 0.00 0.00 0.00; O 0.55 -1.42 0.48; O -1.46 0.05 -0.71; O 1.16 0.64 -0.97; O(X) -0.09 1.12 1.23; H(H) -0.48 1.92 0.58; H 0.10 2.48 -1.16; O(Y) -0.57 2.76 -0.52; Zn 1.29 2.52 1.81; O -3.24 1.89 1.31; Zn -2.15 3.36 -1.46; O -0.80 2.13 3.69; O 0.54 4.26 1.75; O -0.40 3.58 -3.07; O -2.39 4.29 0.22; Zn -0.49 4.89 0.25; O 0.74 5.29 -1.25", "rates": {"25 °C": {"log10_prefactor_per_s": 14.3, "log10_rate_once_there_per_s": 5.0, "log10_rate_at_1_bar_per_s": -7.0, "its_range_over_the_methods": [-11.8, -7.0], "free_energy_of_reaction_eV": 0.82}, "400 °C": {"log10_prefactor_per_s": 13.5, "log10_rate_once_there_per_s": 9.4, "log10_rate_at_1_bar_per_s": -0.7, "its_range_over_the_methods": [-2.8, -0.7], "free_energy_of_reaction_eV": 1.46}, "900 °C": {"log10_prefactor_per_s": 13.2, "log10_rate_once_there_per_s": 10.9, "log10_rate_at_1_bar_per_s": 1.6, "its_range_over_the_methods": [0.4, 1.6], "free_energy_of_reaction_eV": 2.28}}}}, {"cell": 2, "atoms_M_and_X": [76, 15], "chosen_for": "being typical", "outcome": "The path has 2 saddles. The molecule rests on another atom than M, and the barrier includes its move from there, where it may split more easily. With the rest of the film held, the reacting atoms have no unstable vibration at the top, so their softest stands in for it, and any rate is rougher. The products' lowest form is 0.33 eV under the path's own end.", "over_the_free_gas_and_the_bare_film_eV": {"before the top": {"r²SCAN+rVV10": -0.67, "r²SCAN": -0.39, "rev-vdW-DF2": -0.37, "PBE0-D3(BJ)": -0.49}, "top": {"r²SCAN+rVV10": 1.49, "r²SCAN": 1.79, "rev-vdW-DF2": 1.53, "PBE0-D3(BJ)": 1.73}, "products": {"r²SCAN+rVV10": 0.31, "r²SCAN": 0.57, "rev-vdW-DF2": 0.59, "PBE0-D3(BJ)": 0.42}}, "barrier_eV": {"r²SCAN+rVV10": 2.16, "r²SCAN": 2.18, "rev-vdW-DF2": 1.9, "PBE0-D3(BJ)": 2.22}, "r²SCAN+rVV10": {"zero-point_energies_to_add_eV": {"before the top": 0.1, "top": 0.09, "products": 0.1}, "each_step's_start,_saddle_and_end_over_the_path's_start,_at_the_search's_settings,_eV": [[0.0, 1.99, 1.01], [1.01, 2.18, 1.31]], "bare_film": {"M's_neighbours_Å": "O 1.63, O 1.64, O 1.65, O 1.65", "X's_neighbours_Å": "Si 1.65, Zn 1.97, Zn 2.01", "angles_at_X_from_M_degrees": [117, 134], "distances_Å": {"M–X": 1.65}, "Bader_charges": {"M": 3.22, "X": -1.47}, "gap_at_Γ_eV": {"r²SCAN+rVV10": 2.75, "PBE0-D3(BJ)": 4.85}}, "before the top": {"distances_Å": {"M–X": 1.65, "M–Y": 4.75, "Y–H": 1.04, "X–H": 3.78}, "Bader_charges": {"M": 3.22, "X": -1.47, "Y": -1.32, "H": 0.68}, "Y's_neighbours_Å": "H 0.98, H 1.04, Zn 1.97", "other_bonds_changed": {"made": {"Zn–O(Y)": 1}}, "gap_at_Γ_eV": {"r²SCAN+rVV10": 2.8, "PBE0-D3(BJ)": 4.91}}, "top": {"distances_Å": {"M–X": 1.91, "M–Y": 2.15, "Y–H": 2.55, "X–H": 0.99}, "Bader_charges": {"M": 3.18, "X": -1.38, "Y": -1.32, "H": 0.64}, "other_bonds_changed": {"made": {"Zn–O(Y)": 2}}, "gap_at_Γ_eV": {"r²SCAN+rVV10": 2.6, "PBE0-D3(BJ)": 4.67}}, "products": {"distances_Å": {"M–X": 3.58, "M–Y": 1.64, "Y–H": 2.59, "X–H": 0.98}, "Bader_charges": {"M": 3.21, "X": -1.28, "Y": -1.5, "H": 0.64}, "Y's_neighbours_Å": "H 1.05, Si 1.64, Zn 2.01", "other_bonds_changed": {"made": {"Zn–O(Y)": 1}}, "gap_at_Γ_eV": {"r²SCAN+rVV10": 2.65, "PBE0-D3(BJ)": 4.76}}, "atoms_about_M_at_the_top_Å": "Si(M) 0.00 0.00 0.00; O 0.14 0.82 1.39; O 1.41 -0.42 -0.76; O -0.55 -1.54 0.30; O(X) -1.73 0.57 -0.55; O(Y) 0.44 1.56 -1.41; H(H) -1.86 0.46 -1.53; Zn 1.05 -0.01 -2.62; H -0.10 2.27 -1.79; Zn 2.37 1.73 -0.79; Zn -2.10 2.76 -0.14; O -0.34 3.59 0.13; Zn -3.69 -0.12 -0.04; O -2.54 -0.15 -3.19; O -0.13 1.11 -4.02; Si -1.21 -0.09 -4.19; O 2.18 3.76 -0.71; O -4.24 2.15 -0.89", "rates": {"25 °C": {"log10_prefactor_per_s": 12.9, "log10_rate_once_there_per_s": -23.7, "log10_rate_at_1_bar_per_s": -23.7, "its_range_over_the_methods": [-26.8, -22.4], "free_energy_of_reaction_eV": 0.87}, "400 °C": {"log10_prefactor_per_s": 13.0, "log10_rate_once_there_per_s": -3.2, "log10_rate_at_1_bar_per_s": -7.2, "its_range_over_the_methods": [-9.4, -7.2], "free_energy_of_reaction_eV": 1.54}, "900 °C": {"log10_prefactor_per_s": 13.1, "log10_rate_once_there_per_s": 3.8, "log10_rate_at_1_bar_per_s": -2.1, "its_range_over_the_methods": [-3.4, -2.1], "free_energy_of_reaction_eV": 2.39}}}}, {"cell": 3, "atoms_M_and_X": [72, 40], "chosen_for": "low products", "outcome": "By DFT, the molecule splits at another bond first, so only these products are given, as DFT relaxed them from the potential's. By its atoms' positions, the film at the products is in another of this cell's known forms, which with no gas lies 0.22 eV under this bond's reference, so that energy counts from that form. The steps' energies, and any difference from the path's start or end, don't allow for that.", "over_the_free_gas_and_the_bare_film_eV": {"products": {"r²SCAN+rVV10": -1.89, "r²SCAN": -1.64, "rev-vdW-DF2": -1.68, "PBE0-D3(BJ)": -1.76}}, "r²SCAN+rVV10": {"zero-point_energies_to_add_eV": {"products": 0.12}, "bare_film": {"M's_neighbours_Å": "O 1.59, O 1.65, O 1.66, O 1.67", "X's_neighbours_Å": "Si 1.59, Zn 1.88", "angles_at_X_from_M_degrees": [145], "distances_Å": {"M–X": 1.59}, "Bader_charges": {"M": 3.22, "X": -1.51}, "gap_at_Γ_eV": {"r²SCAN+rVV10": 2.74, "PBE0-D3(BJ)": 4.85}}, "products": {"distances_Å": {"M–X": 3.62, "M–Y": 1.65, "Y–H": 3.15, "X–H": 0.98}, "Bader_charges": {"M": 3.23, "X": -1.26, "Y": -1.47, "H": 0.62}, "Y's_neighbours_Å": "H 1.00, Si 1.65, Zn 2.05", "other_bonds_changed": {"made": {"O–Zn": 4, "O(X)–Zn": 2, "Zn–O(Y)": 1}, "parted": {"O–Zn": 3, "O(X)–Zn": 1}}, "gap_at_Γ_eV": {"r²SCAN+rVV10": 2.73, "PBE0-D3(BJ)": 4.85}}, "atoms_about_M_in_the_products_Å": "Si(M) 0.00 0.00 0.00; O -0.47 -1.51 0.33; O 0.62 0.02 -1.50; O 1.14 0.49 1.08; O(Y) -1.36 0.94 0.03; H -1.50 1.54 0.82; O 0.81 2.75 -0.12; Zn 2.36 -0.86 -1.48; Zn 0.72 2.65 1.92; Zn -2.31 1.96 -1.47; O(X) -1.28 2.51 2.26; H(H) -1.20 1.90 3.02; O 0.15 0.89 3.95; O -3.35 2.54 0.11; Zn -1.29 -0.39 4.23; O -3.11 -0.35 3.32; Zn -2.47 4.05 2.74; O -1.06 5.13 3.61", "rates": {"25 °C": {"free_energy_of_reaction_eV": -1.31}, "400 °C": {"free_energy_of_reaction_eV": -0.65}, "900 °C": {"free_energy_of_reaction_eV": 0.2}}}}], "run_times": ["r²SCAN+rVV10 relaxation of the film alone, in VASP, 3 runs (112 atoms): 537 to 803 s each on 16 vCPUs (AMD EPYC, Intel Xeon).", "a search for the reaction's paths with the learned potential PET-MAD and D3(BJ), 3 runs (115 atoms): 6,640 to 10,982 s each on 8 vCPUs (AMD EPYC, Intel Xeon).", "r²SCAN+rVV10 search for the saddle and its two sides, in VASP, with the learned potential PET-MAD choosing the steps, 6 runs (115 atoms): 1,640 to 23,545 s each on 16 vCPUs (AMD EPYC).", "r²SCAN+rVV10 relaxation of the products, in VASP, with the learned potential PET-MAD choosing the steps, 6 runs (115 atoms): 329 to 552 s each on 16 vCPUs (AMD EPYC, Intel Xeon).", "single points in r²SCAN+rVV10, then rev-vdW-DF2, then r²SCAN, then PBE0-D3(BJ), in VASP, 20 runs (3 to 115 atoms): 158 to 4,551 s each on 16 vCPUs (AMD EPYC, Intel Xeon).", "r²SCAN+rVV10 vibrations of the reacting atoms, by finite differences, in VASP, 22 runs (112 to 115 atoms): 1,311 to 4,994 s each on 16 vCPUs (AMD EPYC, Intel Xeon).", "r²SCAN+rVV10 single points with no spin, opposed spins and as a triplet, in VASP, 11 runs (115 atoms): 878 to 3,249 s each on 16 vCPUs (AMD EPYC, Intel Xeon).", "r²SCAN+rVV10 relaxation of the film once the gas is taken out, in VASP, with the learned potential PET-MAD choosing the steps, 6 runs (112 atoms): 592 to 2,653 s each on 16 vCPUs (AMD EPYC).", "r²SCAN+rVV10 relaxation and vibrations of the free gas, in VASP (3 atoms): 507 s on 16 vCPUs (Intel Xeon)."]}